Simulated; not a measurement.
{"formula": "Rb8O5", "space_group": "C2/m", "property": "relaxed structure and formation energy", "method": {"name": "r²SCAN+rVV10", "program": "dft", "known_error": "On compounds with a large volume per atom in our tests, it missed measured formation enthalpies by 0.06 eV per atom and volumes by 1.7% on average. Its competing phases and elements may have used any of our builds. Put on one zero, their energies agreed within 0.13 meV per atom in nine of ten, but about one magnetic run in fifty ended in another state."}, "notes": ["The hull is built from a list of measured and predicted phases of these elements, in the same method. Most of those were relaxed by a learned potential and then loosely by DFT, which in a few left the potential's cell as it was.", "The states at the Fermi level are averaged over about 0.1 eV.", "A label such as Rb1 counts that element's sites, in the structure's order.", "The formation energy is relative to bcc Rb and O₂ molecules.", "Our list of phases has no other structure of this formula, so none was compared.", "r²SCAN+rVV10 can give a metal moments that are too large, or that the real one lacks, and can choose the wrong order."], "caution": "Some of these results are doubtful; see the notes after them.", "values": {"formation_energy_eV_per_atom": -1.019, "energy_above_hull_meV_per_atom": 123, "cohesive_energy_eV_per_atom": 2.63, "band_gap_eV": 0.0, "states_at_fermi_level_per_eV_per_atom": 0.63, "unenhanced_sommerfeld_coefficient_mJ_per_K2_per_mol_of_atoms": 1.47, "density_g_per_cm3": 3.49, "volume_Å3_per_atom": 27.93, "magnetic_order": "antiferromagnetic", "kind_of_order_is_decided_in_this_method": false, "net_moment_μB_per_formula_unit": 0.0, "dimensions_of_bonding": 3, "is_polar": false, "nearest_neighbours_Å": {"Rb–O": 2.65}, "neighbours": {"Rb1": "4 O (1 at 2.74, 1 at 2.78 and 2 at 2.79 Å) [RbO₄, with angles of 77, 101, 103 and 128°]", "Rb2": "3 O (1 at 2.65 and 2 at 2.73 Å) [RbO₃, with angles of 94 and 100°]", "Rb3": "4 O at 2.76 to 2.85 Å [RbO₄, with angles of 75 to 137°]", "O1": "6 Rb (2 at 2.78 and 4 at 2.85 Å)", "O2": "6 Rb (2 at 2.73, 2 at 2.79 and 2 at 2.83 Å)", "O3": "6 Rb at 2.65 to 2.81 Å"}, "shortest_distances_of_other_pairs_Å": {"Rb–Rb": 3.46}, "lowest_mixture_of_other_formulas": [{"formula": "Rb2O", "space_group": "Fm-3m", "share_of_atoms": 0.692, "formation_energy_eV_per_atom": -1.123, "structure_is_from": "the Materials Project"}, {"formula": "Rb2O2", "space_group": "Immm", "share_of_atoms": 0.308, "formation_energy_eV_per_atom": -1.185, "structure_is_from": "the Materials Project"}], "energy_above_that_mixture_meV_per_atom": 123}, "structure": {"cell": {"a": 12.068, "b": 8.359, "c": 9.013, "beta": 127.01}, "sites": [["Rb", "4i", 0.0113, 0, 0.7008], ["Rb", "4i", 0.4647, 0, 0.6753], ["Rb", "8j", 0.2237, 0.2226, 0.1737], ["O", "2a", 0, 0, 0], ["O", "4h", 0, 0.2617, 0.5], ["O", "4i", 0.2862, 0, -0.0002]], "relaxed_in": "r²SCAN+rVV10", "before_relaxation": {"source": "a calculated one from the Alexandria database", "space_group": "C2/m", "cell": {"a": 13.018, "b": 8.47, "c": 9.598, "beta": 130.63}, "sites": [["Rb", "4i", 0.0127, 0, 0.7014], ["Rb", "4i", 0.4688, 0, 0.6646], ["Rb", "8j", 0.2195, 0.2218, 0.1613], ["O", "2a", 0, 0, 0], ["O", "4h", 0, 0.2593, 0.5], ["O", "4i", 0.2875, 0, 0.0037]]}}, "notes_on_the_results": {"notes": ["DFT reaches this structure both by itself and after a learned potential has taken the relaxation's first steps. No distortion of lower symmetry was looked for, except any that an order of spins or orbitals brings, so the crystal may be unstable against one.", "The magnetic order is undecided, since the lowest states are too close to rank with confidence.", "In its magnetic order, a distortion strains the crystal by up to 0.2% and shifts atoms by up to 0.05 Å, which is averaged out in the structure that is given.", "The crystal's carriers and moments are those of holes in its anions' p bands. A functional without exact exchange spreads such holes too far, and so can a hybrid on the same symmetric structure. A real crystal would probably trap them, on single anions or in bonds between two, and not be a magnetic metal."]}, "run_times": {"relaxation_and_ground_state": ["The learned potential PET-MAD, first guess at the structure, which DFT may not use (13 atoms): 16 s on 4 vCPUs (AMD EPYC).", "r²SCAN+rVV10 single point, 2 runs (13 atoms, 3×3×3 k-mesh, spin-polarised): 24 to 29 s each on 4 vCPUs (Intel Xeon).", "r²SCAN+rVV10 single point, 31 runs: from 10 s (13 atoms, 100 k-points, light settings) to 3.7 min (52 atoms, 72 k-points, spin-polarised) on 16 vCPUs (Intel Xeon), summing to 22 min.", "r²SCAN+rVV10 relaxation, 5 runs (spin-polarised): from 17 s (13 atoms, 45 k-points, 2 steps) to 3.9 min (52 atoms, 36 k-points, 9 steps) on 16 vCPUs (Intel Xeon), summing to 8.1 min.", "r²SCAN+rVV10 single point with band energies (26 atoms, 144 k-points, bands at 164 k-points, spin-polarised): 3.0 min on 16 vCPUs (Intel Xeon).", "Together these used 8.8 vCPU-hours."]}}